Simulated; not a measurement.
{"material": "amorphous Sn₇₉Al₇In₇Zn₇ oxide", "family": "amorphous oxide semiconductors", "design": {"base": "Sn", "second": "Zn", "second_percent": 7, "third": "Al", "third_percent": 7, "fourth": "In", "fourth_percent": 7}, "nominal_atomic_percent": {"Al": 2.45, "In": 2.45, "O": 65.03, "Sn": 27.62, "Zn": 2.45}, "method": "One cell of this glass, which learned potentials quenched from the melt and DFT then relaxed. One cell's values scatter about the glass's. Springs kept the hot anions from pairing. So fast a quench leaves more disorder than a real glass has, and the composition may really crystallise or unmix. VASP then calculated the cells in r²SCAN+rVV10 at one k-point, without spin. A cell counts as relaxed if no force is over 0.15 eV/Å. A learned potential proposes how the ions follow a strain or a field, and directions in which it slides are pinned. That can leave one cell's modulus a fifth too high. The moduli are Voigt's averages, an upper bound. Neighbours are counted within 1.32 times the cation's usual distance to its three nearest anions, and their means are over the cations. The mean bond length averages each kind of bond's median. The formation energy is from the elements' crystals and molecules, whose runs had their own cutoff and k-meshes, with no correction. The electrons' responses are plain r²SCAN's. ε∞ is from our DFT code, by perturbation theory on a 3×3×3 mesh, with the cells as VASP had relaxed them. The ions' part of κ is VASP's, with Born charges from a finite field at one k-point. The spectrum is VASP's, of independent electrons on a 3×3×3 mesh, with the empty bands raised by HSE06's shift. Tauc's line is fitted where α is 30,000 to 200,000 per cm, and no gap is given where it ends well below the cells' lowest transitions. The index is at 633 nm, from our DFT code's ε∞, with that spectrum's dispersion.", "check_against_measurements": {"summary": "Against measurements on dense films and bulk glasses of oxides and oxynitrides, this method's mean error, and its root-mean-square error in a change, were: density 1% low and 5% (45 cases); Young's modulus 18% low and 21% (29 cases); index 1% high and 3% (34 cases); dielectric constant κ 3% low and 37% (76 cases); Tauc gap 13% low and 23% (31 cases, and 1 with no value). Over amorphous materials of all sorts, they were 1% high and 2% for 50 bond lengths, and 1% high and 13% for 53 coordination numbers. No formation energy or thermal conductivity was compared. Those cases had ε∞ from VASP's finite field at one k-point, so the index and κ with our DFT code's ε∞ haven't been compared with measurements.", "properties": {"density": {"bar": "met", "least_change_taken_as_resolved": "12%"}, "Young's modulus": {"bar": "missed, with an error in a change of 21% (23% among films), against a bar of 11% and 64% for predicting no change", "least_change_taken_as_resolved": "26%"}, "refractive index": {"bar": "missed, with an error in a change of 4.1% among films, against a bar of 3.5% and 19% for predicting no change", "least_change_taken_as_resolved": "7%"}, "dielectric constant κ": {"bar": "missed, with an error in a change of 37% (45% among films), against a bar of 15% and 90% for predicting no change", "least_change_taken_as_resolved": "57%"}, "mean bond length": {"bar": "missed, with an error in a change of 2.7% among films, against a bar of 2% and 22% for predicting no change", "least_change_taken_as_resolved": "4%"}, "mean coordination number": {"bar": "missed, with an error in a change of 13% (15% among films), against a bar of 10% and 69% for predicting no change", "least_change_taken_as_resolved": "17%"}}}, "atoms_in_the_cell": {"Al": 3, "In": 3, "O": 65, "Sn": 27, "Zn": 2}, "density_g_per_cm3": 6.556, "youngs_modulus_gpa": 123.616, "mean_coordination": 5.8, "mean_bond_length_angstrom": 2.059, "formation_energy_ev_per_atom": -1.861, "static_dielectric_constant": 15.758, "refractive_index": 2.136, "bulk_modulus_gpa": 122.114, "shear_modulus_gpa": 46.427, "electronic_dielectric_constant": 4.331, "hse06_gap_between_levels_at_gamma_ev": 2.137, "failures": [], "structure_from_the_learned_potential": {"cubic_cell_side_angstrom": 10.697, "positions_angstrom": {"Al": [[6.343, 0.497, 6.642], [7.86, 0.947, 9.814], [3.392, 5.857, 10.499]], "In": [[4.141, 1.944, 8.383], [3.479, 9.684, 6.349], [3.074, 9.852, 0.205]], "O": [[0.991, 1.733, 1.586], [7.559, 1.066, 5.315], [4.508, 3.257, 9.998], [10.497, 1.889, 4.902], [1.595, 10.581, 6.745], [7.119, 10.189, 3.013], [3.131, 1.038, 10.037], [8.438, 3.743, 6.489], [1.434, 9.514, 1.505], [8.413, 3.308, 3.604], [10.503, 1.945, 7.782], [2.193, 0.92, 4.407], [5.201, 7.117, 8.483], [6.902, 9.385, 6.799], [0.602, 6.33, 7.649], [9.954, 4.52, 8.927], [10.647, 8.147, 5.543], [10.066, 8.866, 8.377], [2.102, 6.555, 2.767], [6.93, 4.567, 1.47], [1.476, 9.716, 9.478], [5.048, 5.845, 0.353], [1.147, 3.09, 9.851], [4.884, 10.53, 7.827], [8.016, 7.39, 8.241], [2.713, 5.561, 8.882], [6.815, 0.826, 0.601], [10.12, 4.046, 1.339], [0.049, 7.24, 10.362], [7.955, 8.349, 4.71], [4.23, 4.57, 6.935], [7.1, 8.053, 1.452], [2.406, 2.607, 7.421], [4.973, 10.629, 5.086], [5.043, 8.05, 2.969], [7.512, 9.618, 9.66], [4.958, 9.152, 10.436], [3.568, 3.117, 4.658], [7.743, 6.228, 3.137], [2.598, 7.473, 0.022], [4.639, 7.817, 5.69], [2.573, 4.67, 0.898], [6.624, 4.734, 8.513], [9.719, 10.429, 6.37], [10.218, 9.904, 3.319], [8.275, 6.227, 10.524], [4.496, 5.55, 3.379], [9.182, 1.399, 2.205], [8.985, 6.271, 6.268], [5.458, 2.083, 6.774], [6.394, 5.161, 5.228], [4.27, 10.573, 2.006], [7.904, 2.771, 10.091], [7.638, 1.025, 7.966], [5.743, 2.312, 3.714], [9.973, 7.1, 2.247], [2.481, 6.214, 5.425], [2.421, 9.052, 4.543], [1.371, 3.644, 3.679], [9.767, 0.727, 10.091], [0.744, 4.206, 6.288], [2.811, 8.108, 7.625], [9.281, 9.273, 0.978], [10.131, 5.233, 4.12], [3.6, 2.6, 2.126]], "Sn": [[10.367, 2.892, 2.995], [8.405, 5.311, 8.015], [2.984, 4.406, 2.882], [6.32, 4.073, 10.32], [8.993, 1.8, 6.512], [1.292, 7.767, 8.849], [0.665, 10.053, 4.971], [0.45, 6.156, 5.612], [5.282, 3.629, 5.574], [10.515, 0.117, 1.311], [8.848, 8.103, 10.014], [5.948, 8.888, 8.605], [3.446, 7.395, 4.057], [5.923, 6.384, 2.099], [4.049, 1.143, 3.572], [8.646, 8.583, 2.867], [8.828, 5.481, 1.571], [1.706, 2.587, 5.521], [7.496, 1.479, 3.313], [3.904, 6.452, 7.15], [0.219, 0.081, 8.303], [8.278, 4.973, 4.799], [8.824, 8.483, 6.579], [6.056, 9.844, 1.273], [2.599, 2.619, 0.399], [1.185, 4.267, 8.242], [1.043, 7.545, 1.405]], "Zn": [[9.856, 3.015, 10.217], [6.082, 8.928, 4.715]]}}, "structure_relaxed_by_dft": {"cubic_cell_side_angstrom": 10.674, "positions_angstrom": {"Al": [[6.331, 0.498, 6.615], [7.841, 0.925, 9.803], [3.388, 5.848, 10.467]], "In": [[4.123, 1.923, 8.365], [3.476, 9.673, 6.338], [3.071, 9.823, 0.206]], "O": [[1.008, 1.728, 1.594], [7.541, 1.069, 5.289], [4.489, 3.241, 9.978], [10.471, 1.886, 4.89], [1.592, 10.565, 6.73], [7.109, 10.151, 3.028], [3.118, 1.025, 10.015], [8.398, 3.734, 6.471], [1.432, 9.486, 1.506], [8.387, 3.311, 3.59], [10.479, 1.95, 7.767], [2.182, 0.92, 4.392], [5.158, 7.11, 8.478], [6.89, 9.368, 6.777], [0.592, 6.319, 7.622], [9.921, 4.504, 8.904], [10.629, 8.131, 5.515], [10.036, 8.842, 8.356], [2.093, 6.541, 2.769], [6.914, 4.536, 1.47], [1.477, 9.688, 9.45], [5.043, 5.835, 0.342], [1.146, 3.08, 9.836], [4.884, 10.505, 7.815], [7.967, 7.381, 8.237], [2.686, 5.561, 8.863], [6.814, 0.815, 0.646], [10.109, 4.031, 1.333], [0.053, 7.212, 10.334], [7.947, 8.305, 4.698], [4.207, 4.549, 6.939], [7.102, 8.025, 1.431], [2.394, 2.591, 7.409], [4.963, 10.615, 5.077], [5.026, 8.046, 2.92], [7.506, 9.615, 9.642], [4.959, 9.136, 10.411], [3.557, 3.123, 4.661], [7.71, 6.211, 3.136], [2.605, 7.463, 0.024], [4.647, 7.796, 5.664], [2.568, 4.676, 0.897], [6.587, 4.718, 8.488], [9.696, 10.405, 6.348], [10.199, 9.886, 3.308], [8.265, 6.198, 10.507], [4.501, 5.541, 3.367], [9.169, 1.396, 2.197], [8.962, 6.263, 6.263], [5.446, 2.079, 6.765], [6.363, 5.18, 5.241], [4.252, 10.555, 2.003], [7.876, 2.75, 10.073], [7.62, 1.021, 7.948], [5.728, 2.315, 3.695], [9.953, 7.081, 2.244], [2.489, 6.186, 5.394], [2.423, 9.039, 4.518], [1.366, 3.651, 3.674], [9.753, 0.723, 10.069], [0.739, 4.2, 6.27], [2.784, 8.086, 7.567], [9.271, 9.253, 0.972], [10.098, 5.22, 4.1], [3.603, 2.61, 2.124]], "Sn": [[10.344, 2.89, 2.996], [8.37, 5.296, 8.003], [2.975, 4.412, 2.88], [6.303, 4.049, 10.297], [8.969, 1.797, 6.494], [1.297, 7.738, 8.825], [0.666, 10.033, 4.957], [0.454, 6.143, 5.587], [5.273, 3.628, 5.575], [10.504, 0.121, 1.313], [8.827, 8.08, 10.002], [5.952, 8.863, 8.587], [3.45, 7.388, 4.038], [5.914, 6.364, 2.081], [4.034, 1.149, 3.563], [8.636, 8.566, 2.86], [8.81, 5.453, 1.584], [1.701, 2.586, 5.51], [7.47, 1.478, 3.279], [3.896, 6.436, 7.122], [0.219, 0.083, 8.287], [8.246, 4.972, 4.793], [8.804, 8.463, 6.562], [6.031, 9.802, 1.298], [2.604, 2.616, 0.4], [1.171, 4.25, 8.225], [1.044, 7.521, 1.399]], "Zn": [[9.835, 3.002, 10.202], [6.085, 8.918, 4.702]]}}, "run_times": ["r²SCAN response to a field in our DFT code, 4 runs (100 atoms): 26 to 30 s each on one H100."]}